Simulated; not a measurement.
{"formula": "CsBaPSe4", "space_group": "P2_1/m", "property": "relaxed structure and formation energy", "method": {"name": "r²SCAN+rVV10", "program": "dft"}, "notes": ["DFT took every step of the relaxation. No distortion of lower symmetry was looked for, except any that an order of spins or orbitals brings, so the crystal may be unstable against one.", "The hull is built from a list of measured and predicted phases of these elements, in the same method. Most of those were relaxed by a learned potential and then loosely by DFT, which in a few left the potential's cell as it was.", "A label such as Se1 counts that element's sites, in the structure's order.", "The formation energy is relative to bcc Cs, bcc Ba, black P (measured enthalpies usually start from red P or else from white P, which lies higher) and trigonal Se.", "The gap in r²SCAN+rVV10 is typically 20 to 30% too narrow, by our tests."], "values": {"formation_energy_eV_per_atom": -1.261, "energy_above_hull_meV_per_atom": 0, "cohesive_energy_eV_per_atom": 3.74, "band_gap_eV": 1.73, "gap_is_direct": true, "least_direct_gap_eV": 1.73, "density_g_per_cm3": 4.49, "volume_Å3_per_atom": 32.63, "magnetic_order": "none", "dimensions_of_bonding": 3, "is_polar": false, "nearest_neighbours_Å": {"P–Se": 2.18, "Ba–Se": 3.24, "Cs–Se": 3.66}, "neighbours": {"Cs": "10 Se (8 at 3.66 to 3.81 and 2 at 4.44 Å) [1 more Se at 4.63 Å]", "Ba": "9 Se at 3.24 to 3.65 Å", "P": "4 Se (1 at 2.18, 2 at 2.20 and 1 at 2.24 Å)", "Se1": "1 P at 2.24 Å, 4 Ba (1 at 3.33, 1 at 3.53 and 2 at 3.65 Å) and 1 Cs at 3.77 Å", "Se2": "1 P at 2.18 Å, 1 Ba at 3.24 Å and 3 Cs (2 at 3.66 and 1 at 3.81 Å)", "Se3": "1 P at 2.20 Å, 2 Ba at 3.35 and 3.44 Å and 3 Cs (1 at 3.70, 1 at 3.73 and 1 at 4.44 Å)"}, "shortest_distances_of_other_pairs_Å": {"Ba–P": 3.61, "Cs–P": 4.12}, "lowest_mixture_of_other_formulas": [{"formula": "Ba2P2Se6", "space_group": "P2_1/c", "share_of_atoms": 0.476, "formation_energy_eV_per_atom": -1.215, "structure_is_from": "the Materials Project"}, {"formula": "Cs3PSe4", "space_group": "Pnma", "share_of_atoms": 0.381, "formation_energy_eV_per_atom": -1.103, "structure_is_from": "the Materials Project"}, {"formula": "BaSe3", "space_group": "P-42_1m", "share_of_atoms": 0.095, "formation_energy_eV_per_atom": -1.266, "structure_is_from": "the Materials Project"}, {"formula": "BaSe", "space_group": "Fm-3m", "share_of_atoms": 0.048, "formation_energy_eV_per_atom": -2.395, "structure_is_from": "the Materials Project"}], "energy_above_that_mixture_meV_per_atom": -28}, "structure": {"cell": {"a": 6.774, "b": 7.143, "c": 10.049, "beta": 110.01}, "sites": [["Cs", "2e", 0.1753, 0.25, 0.4094], ["Ba", "2e", 0.2823, 0.25, 0.9672], ["P", "2e", 0.6651, 0.25, 0.7902], ["Se", "2e", 0.8272, 0.25, 0.0256], ["Se", "2e", 0.8845, 0.25, 0.6739], ["Se", "4f", 0.4647, -0.0011, 0.7414]], "relaxed_in": "r²SCAN+rVV10", "before_relaxation": {"source": "a calculated one from the Open Quantum Materials Database", "space_group": "P2_1/m", "cell": {"a": 7.162, "b": 7.194, "c": 10.27, "beta": 106.86}, "sites": [["Cs", "2e", 0.2244, 0.25, 0.4354], ["Ba", "2e", 0.2712, 0.25, 0.9605], ["P", "2e", 0.6876, 0.25, 0.8064], ["Se", "2e", 0.8381, 0.25, 0.0303], ["Se", "2e", 0.8931, 0.25, 0.6812], ["Se", "4f", 0.4939, 0.0009, 0.7623]]}}, "notes_on_the_results": {"notes": ["Through its 9 Se, Ba shares faces with 2 Ba and 1 P, edges with 2 Ba and 3 P, and corners with 4 Ba. Through its 4 Se, P shares a face with 1 Ba, and edges with 3 Ba. That count leaves out Cs.", "Another structure of this formula, one built by analogy with a form of CsPbPSe₄, in space group Pnma, lies 2 meV per atom below the crystal, which counts as a tie, and has nearly the same volume.", "No moments survive from a start with parallel spins.", "The band gap is direct, at the zone-boundary point k = (0.5, 0, 0). Here k is in the reciprocal axes of the conventional cell."], "on_the_method": {"known_error": "On compounds with a large volume per atom in our tests, it missed measured formation enthalpies by 0.06 eV per atom and volumes by 1.7% on average. Its competing phases and elements may have used any of our builds. Put on one zero, their energies agreed within 0.13 meV per atom in nine of ten, but about one magnetic run in fifty ended in another state."}}, "run_times": {"relaxation_and_ground_state": ["The learned potential PET-MAD, first guess at the structure, which DFT may not use (14 atoms): 15 s on 4 vCPUs (AMD EPYC).", "r²SCAN+rVV10 single point (14 atoms, 24 k-points, spin-polarised): 36 s on 4 vCPUs (Intel Xeon).", "r²SCAN+rVV10 single point, 3 runs (14 atoms): from 6 s to 14 s (both of those: 90 k-points) on 16 vCPUs, summing to 29 s.", "r²SCAN+rVV10 relaxation, 4 runs (14 atoms): from 6 s (12 k-points, 6 steps) to 18 s (24 k-points, 7 steps) on 16 vCPUs, summing to 43 s.", "r²SCAN+rVV10 single point with band energies, 2 runs (14 atoms, 24 k-points): 8 s (bands at 21 k-points) and 19 s (bands at 76 k-points) on 16 vCPUs (Intel Xeon).", "r²SCAN+rVV10 single point with band energies (14 atoms, 24 k-points, bands at 10 k-points): 25 s on 4 vCPUs (Intel Xeon).", "Together these used 31 vCPU-minutes."]}}